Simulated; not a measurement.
{"formula": "NaCeP2O7", "space_group": "Pnma", "property": "effective masses", "method": {"name": "r²SCAN+U without spin–orbit coupling or phonons, as the bare bands' conductivity masses, averaged over each edge's carriers at 300 K", "program": "The DFT code and BoltzTraP2 26.3.1"}, "notes": ["A carrier's mass is the harmonic mean over directions.", "The distance to the next band is the least at one k-point, among the states within 0.1 eV of the edge.", "A density-of-states mass is that of one band with both spins which would hold as many carriers.", "The moments are held in their order, which a real crystal may have lost at 300 K. Another order, even of nearly the same energy, can halve or double a heavy mass.", "Values are capped at 50 mₑ. A heavier mass is only rough, and the interpolation's noise can make it far too light.", "These masses can depend strongly on the U, and with the same U two codes differed by a quarter in one of our tests. Real carriers in such a crystal may hop as small polarons, which are left out.", "Coordinates of k are in the reciprocal axes of the conventional cell.", "The remaining notes are on the crystal's structure and ground state.", "In our tests on UO₂, CeO₂ and CeF₃, the gap in r²SCAN+U was about 1 to 3 eV too narrow (against the measured gaps in Chen and Kaltsoyannis, J. Phys. Chem. C 126, 11426, 2022; Lukens et al., Chemical Science, 2023; and Itoh et al., Journal of Luminescence, 2009).", "r²SCAN+U can choose the wrong magnetic order, or give one to a crystal that really has none."], "caution": "Some of these results are doubtful; see the notes after them.", "structure": {"cell": {"a": 8.594, "b": 5.3, "c": 12.707}, "sites": [["Na", "4c", 0.1183, 0.25, 0.0781], ["Ce", "4c", 0.1845, 0.25, 0.7635], ["P", "4c", 0.0142, 0.25, 0.3184], ["P", "4c", 0.2649, 0.25, 0.4671], ["O", "4c", 0.0824, 0.25, 0.4357], ["O", "4c", 0.2655, 0.25, 0.5859], ["O", "4c", 0.3394, 0.25, 0.1767], ["O", "8d", 0.0704, 0.0077, 0.2652], ["O", "8d", 0.1608, 0.5136, 0.9217]], "relaxed_in": "r²SCAN+U (U = 1 eV on Ce)", "starting_structure": "a calculated one from the Materials Project"}, "values": {"electron_mass_mₑ": 27, "electron_masses_by_direction_mₑ": {"along a": 9.9, "along b": "over 50", "along c": "over 50"}, "electron_density_of_states_mass_mₑ": 14, "effective_density_of_conduction_states_at_300_K_per_cm3": 1.3e+21, "conduction_bottom_at": "Γ", "distance_to_the_next_conduction_band_of_its_spin_eV": 0.0, "distance_to_the_conduction_bottom_of_the_other_spin_eV": 0.88, "hole_mass_mₑ": "over 50", "hole_masses_by_direction_mₑ": {"along b": 37, "along a": "over 50", "along c": "over 50"}, "hole_density_of_states_mass_mₑ": 25, "effective_density_of_valence_states_at_300_K_per_cm3": 3.1e+21, "valence_top_at": "zone-boundary point k = (0, 0.5, 0.5)", "distance_to_the_next_valence_band_of_its_spin_eV": 0.0, "distance_to_the_valence_top_of_the_other_spin_eV": 2.36}, "ground_state": {"method": "r²SCAN+U", "program": "dft", "energy_above_hull_meV_per_atom": 1, "magnetic_order": "ferromagnetic", "kind_of_order_is_decided_in_this_method": false}, "notes_on_the_results": {"notes": ["Electrons, whose edge lies at Γ: 9.86 mₑ along a, 110 along b and 2400 along c, with a harmonic mean of 27.1. Their density-of-states mass, that of one band with both spins which would hold as many carriers as all their valleys do, is 13.8 mₑ. Two bands of one spin meet at the edge, to within 5 meV. The other spin's edge lies about 0.88 eV higher.", "Holes, whose edge lies at the zone-boundary point k = (0, 0.5, 0.5): 37.0 mₑ along b, 510 along a and over 3400 along c, with a harmonic mean of 100. Their density-of-states mass, that of one band with both spins which would hold as many carriers as all their valleys do, is 25.1 mₑ. Two bands of one spin meet at the edge, to within 5 meV. The other spin's edge lies about 2.36 eV lower.", "HSE06 puts the valence top at Γ, so the holes' masses may differ from these.", "The gap of these bands, 1.94 eV, is well under HSE06's, 4.72, so their edges may be other states than the real ones, or have other shapes.", "The conduction band may be cerium's 4f, which r²SCAN misplaces.", "The remaining notes are on the crystal's structure and ground state.", "The magnetic order is undecided, since the lowest states are too close to rank with confidence.", "The gap depends on the order: in r²SCAN+U and on the same k-points, another state, with opposed spins and no net moment, has a gap that is 0.07 eV wider."], "on_the_method": {"known_error": "We have no test on magnets or on bands as narrow as its electrons' and holes', whose masses depend strongly on the functional and the U, and whose real carriers often hop as small polarons."}}, "run_times": {"this_property": ["r²SCAN+U single point with band energies, 5 runs (44 atoms, 60 k-points, spin-polarised): from 86 s (bands at 1 k-point) to 6.6 min (bands at 320 k-points) on 16 vCPUs (AMD EPYC), summing to 18 min.", "BoltzTraP2, band interpolation and Boltzmann transport (44 atoms, 16 bands, 56 irreducible k-points): 9 s on 4 vCPUs (Intel Xeon).", "Together these used 4.7 vCPU-hours."]}}